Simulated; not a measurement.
{"formula": "K3P6N11", "space_group": "P4_132", "property": "point defect", "of": {"defect": "interstitial H"}, "method": {"name": "HSE06 supercell at one k-point, with the atoms held where r²SCAN left them after a search in PBEsol, and corrected for its size", "program": "VASP 6.6.1, with our DFT code for the band gap and the permittivities, and pydefect 0.10.1 for the correction", "known_error": "Hydrogen's levels were 0.09 eV from measured ones on average in eight semiconductors, though in wide gaps it came out deep where a shallow state is also seen."}, "notes": ["Charges from +1 to −1 were calculated, in a supercell of 80 atoms whose images lie 10.4 Å apart. There, at one mean-value k-point, away from Γ, VASP relaxed eleven defect structures with PBEsol, and then, with r²SCAN, the best at each charge that the defect held. A relaxation stops, often at its first step in the second functional, once it is predicted to gain under 4 meV more in the first or 8 meV in the second, and that gain is counted. One that runs out of steps may have up to 50 meV left. The size correction (after Kumagai and Oba) uses a static permittivity of 8.5.", "Only its likeliest places were calculated, so a lower one may have been missed. Only the nearest neighbours are listed, so longer bonds may be left out.", "The remaining notes are on the crystal's structure and ground state.", "The gap in r²SCAN is typically 20 to 30% too narrow, by our tests."], "caution": "Some of these results are doubtful; see the notes after them.", "structure": {"cell": {"a": 10.409}, "sites": [["K", "4a", 0.375, 0.375, 0.375], ["K", "8c", 0.7506, 0.7506, 0.7506], ["P", "24e", 0.0334, 0.8221, 0.5516], ["N", "8c", 0.2037, 0.2037, 0.2037], ["N", "12d", 0.125, 0.1976, 0.4476], ["N", "24e", 0.0139, 0.3556, 0.2791]], "relaxed_in": "r²SCAN", "starting_structure": "a calculated one from the Materials Project"}, "values": {"host_band_gap_eV": 5.39, "stable_charges": [1, -1], "transition_levels": [{"charges": "+1/-1", "above_valence_band_eV": 3.11, "below_conduction_band_eV": 2.29}]}, "ground_state": {"method": "r²SCAN", "program": "our DFT code", "energy_above_hull_meV_per_atom": 0, "magnetic_order": "none"}, "notes_on_the_results": {"notes": ["VASP then ran HSE06 on four of the defect's structures and on the perfect cell, with the atoms held. Those are the states that were stable in r²SCAN or might become so, and the hybrid hasn't tested any other charge. The valence-band top is the perfect cell's highest level, moved by r²SCAN's step from its k-point to the true top, and the gap of 5.4 eV is HSE06's by our DFT code.", "As the Fermi level rises through the gap, the defect's charge goes from +1 to −1. (+1/−1) lies 3.11 eV above the valence-band top and 2.29 eV below the conduction-band bottom. It takes more than one electron at once (negative U), and there the charge 0 lies 1.70 eV higher.", "Counting from the valence-band top, the study from r²SCAN's energies, in the same gap, has (+1/−1) at 3.01 eV.", "At a charge of +1, it has 1 N at 1.04 Å. At a charge of −1, it has 1 P at 1.44 Å, and one P atom has moved 0.9 Å towards it.", "HSE06 often makes so wide a gap too narrow, by a few tenths of an eV or, in the widest, by over 2 eV, so levels may lie further from one edge or both than is given, and one just inside the true gap may be missed."]}, "run_times": {"this_property": ["Our DFT code, r²SCAN single point (80 atoms, 3×3×3 k-mesh): 14 s on 16 vCPUs (Intel Xeon).", "Our DFT code, HSE06 single point (80 atoms, 4 k-points): 1.7 min on 32 vCPUs (Intel Xeon).", "Our DFT code, r²SCAN single point with band energies (80 atoms, 3×3×3 k-mesh, bands at 4 k-points): 13 s on 16 vCPUs (AMD EPYC).", "Our DFT code, r²SCAN DFPT Γ-point phonons, permittivity and Born charges with their ground state (80 atoms, 3×3×3 k-mesh, further k-points of its own for the field's response): 4.7 min on 16 vCPUs (AMD EPYC).", "pydefect, finite-size charge corrections, 20 runs: 2 s each on 4 vCPUs, summing to 40 s.", "Its runs, timed or not, include those on the perfect crystal, and the semilocal search for the defect's structures."]}}